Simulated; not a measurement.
{"formula": "NaF", "space_group": "Fm-3m", "property": "relaxed structure and ground state", "method": {"name": "AM05", "program": "VASP 6.6.1", "in_general": "The crystal is relaxed with density functional theory in VASP, a plane-wave PAW code, using AM05, a GGA functional, with spin. DFT starts from a learned potential's guess (PET-MAD or PET-OMat) where that lies near the starting structure, and from the starting structure too where the guess goes far. A few collinear magnetic orders are tried wherever a moment survives, and the relaxation keeps the starting symmetry unless such an order lowers it. All this is at 0 K, for perfectly ordered crystals, without zero-point energy, spin–orbit coupling, a Hubbard U or long-range dispersion forces. VASP gives the energies, forces and stresses, and our own optimiser moves the atoms and the cell, with the stress corrected for the finite cutoff."}, "values": {"volume_Å3_per_atom": 12.84, "density_g_per_cm3": 2.72, "band_gap_eV": 6.21, "least_direct_gap_eV": 6.21, "magnetic_order": "none"}, "structure": {"cell": {"a": 4.683}, "sites": [["Na", "4a", 0, 0, 0], ["F", "4b", 0.5, 0.5, 0.5]], "relaxed_in": "AM05", "starting_structure": "a measured one from the Crystallography Open Database", "before_relaxation": {"space_group": "Fm-3m", "cell": {"a": 4.634}, "sites": [["Na", "4a", 0, 0, 0], ["F", "4b", 0.5, 0.5, 0.5]]}}, "measured": ["Measured at 303 K: a = 4.634 Å (Deshpande, Acta Crystallographica, 1961; COD 9007457). The relaxed volume is 3.2% larger."], "notes_on_the_results": {"notes": ["Relaxed NaF: space group Fm-3m, 2 atoms in the primitive cell, 12.84 Å³ per atom, 2.72 g/cm³", "Neighbours: Na has 6 F at 2.34 Å [NaF₆ octahedron]. F has 6 Na at 2.34 Å. The shortest Na–Na distance is 3.31 Å.", "Elemental F couldn't be calculated in AM05, so there is no formation energy.", "Magnetism: no moments survive from a start with parallel spins.", "Band gap (AM05): 6.21 eV, direct, at Γ."]}, "run_times": {"this_calculation": ["VASP, AM05 single point, 2 runs (2 atoms): 6 s (6×6×6 k-mesh, spin-polarised, light settings) and 7 s (9×9×9 k-mesh) on 16 vCPUs.", "The learned potential PET-OMat, finite-difference Hessian to precondition DFT's relaxation (2 atoms): 15 s on 4 vCPUs (AMD EPYC).", "VASP, AM05 relaxation (2 atoms, 6×6×6 k-mesh, 4 steps): 14 s on 16 vCPUs (AMD EPYC).", "VASP, AM05 single point with band energies (2 atoms, 7×7×7 k-mesh, bands at 85 k-points): 11 s on 16 vCPUs (AMD EPYC).", "Together these used 11 vCPU-minutes."]}}